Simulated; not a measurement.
{"what": "Modifying a surface, as before an etch: O replaced by S, on bare amorphous InGaZnO₄", "coverage": "4 exchanges in the cell, which is 3.4 per nm²", "series": "The coverage changes, through 1, 2, 4, 7, 9 and 14 in the cell.", "method": "Plane-wave PAW DFT in our DFT code, with a smooth cutoff centred on 570 eV, a Γ-centred 2×2 mesh, a dipole correction, and Gaussian smearing of 0.02 eV, extrapolated to zero. Slabs and gases were relaxed in r²SCAN+rVV10. RPBE, rev-vdW-DF2 and HSE06 are single points on the r²SCAN+rVV10 structures and lattice, and of those only rev-vdW-DF2 has dispersion. The cell keeps the untreated lattice, so a modified layer can be strained. Energies have no zero-point, thermal or spin–orbit terms, and none is a barrier. Each slab's energy had a search for lower electronic states, spin-polarised ones included (a lighter one in HSE06). Each gas is the lowest of a few shapes, in each functional's own lowest spin, which needn't be the measured ground state.", "starting_surface": "Ga₁₂In₁₂Zn₁₂H₆O₅₁, over 116.4 Å². The slab was cut from a glass that the learned potential PET-MAD-S 1.6 quenched from the melt, and that r²SCAN+rVV10 relaxed to zero stress. Its lower part is held, and carries three split water molecules. That potential placed the water, and annealed the slab, and r²SCAN+rVV10 then chose among several forms. This is one patch of 1.2 nm² of one glass, whose sites differ from each other and from other patches'.", "search": "Basin hopping with short anneals, on the learned potentials PET-MAD-XS and PET-MAD-S (1.6), which have no spin, tried 5,455 structures, with the added atoms on the surface, in its bonds and beneath it. The surface's own atoms could move, but none was added or lost beyond the exchange, which fixes only the net composition. A structure didn't count if a molecule had come off, if two like added atoms had bonded, if one lay among the held atoms, or if it stood over 6 Å above the starting top. DFT calculated 16 of them and relaxed 11, with PET-MAD-S choosing the optimiser's steps. The lowest in this cell needn't be the real surface's form, nor one that it can reach.", "known_errors": "This surface's values haven't been checked against measurements. On elemental metals, r²SCAN+rVV10 overbound 14 measured adatoms by a mean 12% of their bonds (0.41 eV), and RPBE erred by 5%. Against nine measured enthalpies of reactions among main-group gases, the bare electronic energies were off by a mean 2% (0.16 eV) in r²SCAN+rVV10, 8% in RPBE, 5% in rev-vdW-DF2 and 2% in HSE06. Against four of tungsten's fluorides, which also lack spin–orbit coupling, r²SCAN+rVV10 overbound by a mean 7% (0.9 eV). Removal energies haven't been checked against measurements, and aren't etch rates. They can jump by several eV between coverages, with how well the hole heals. Of about 1,600 whose remaining atoms another calculation also reached, a fifth were over 10% lower with the rest in its lowest known form. RPBE's removal energies can be far below the others'. In one test each on Si, TiN and HfO₂, relaxing the slabs in RPBE at its own volume raised them by 1, 5 and 19% (up to 0.65 eV), which closed under a fifth of that difference. A second search, twice as hard and from another seed, ended over 0.05 eV a cell above or below the first in 3 of 78 plain overlayers, and in 33 of 76 rebuilt layers. Those 33 differed by a median 3% of the mean reaction energy (0.04 eV), and four by over 10%. On the same structures and one k-point, VASP differed from our DFT code by a mean 0.7% in both 173 reaction energies (0.01 eV) and 100 removal energies (0.03 eV).", "lowest_structure_in_r²SCAN+rVV10": "The added atoms lie on the surface, and break none of its back bonds.", "reaction_energies_eV (negative is downhill)": [{"reaction": "O(surface) + H₂S(g) → S(surface) + H₂O(g)", "mean_from_the_starting_surface": {"r²SCAN+rVV10": -1.21, "RPBE": -1.11, "rev-vdW-DF2": -1.16, "HSE06": -1.26}, "methods_on_its_sign": "they agree", "mean_from_2_to_4_in_the_cell": {"r²SCAN+rVV10": -1.04, "RPBE": -0.93, "rev-vdW-DF2": -1.01, "HSE06": -1.08}}, {"reaction": "O(surface) + 1/2 S₂(g) → S(surface) + 1/2 O₂(g)", "mean_from_the_starting_surface": {"r²SCAN+rVV10": 0.45, "RPBE": 0.49, "rev-vdW-DF2": 0.49, "HSE06": 0.42}, "methods_on_its_sign": "they agree"}], "the_modified_layer": {"about": "All in r²SCAN+rVV10, as means over each group. For the surface's own atoms, two numbers are the values before and after the modification. Bonds are judged by distance. A back bond joins two of the starting surface's atoms, other than H and terminal groups, and counts as broken once it's 25% longer or another atom has gone into it. ICOHP (more negative for a stronger covalent bond, and not a bond energy) and the bond order ICOBI come from our DFT code's own, still provisional projection, and compare only between bonds of the same elements. Bader's charges are left out where their basins are in doubt. Löwdin's depend on the projection, and show only trends.", "added_atoms": [{"atoms": "2 S, bonded to 1 Ga and 1 In", "height_over_those_Å": 1.49, "Bader_charge_e": -0.85, "Löwdin_charge_e": -0.33, "S–In": {"length_Å": 2.381, "ICOHP_eV": -5.36, "ICOBI": 0.9}, "S–Ga": {"length_Å": 2.18, "ICOHP_eV": -6.88, "ICOBI": 1.01}}, {"atoms": "1 S, bonded to 3 Zn", "height_over_those_Å": 1.18, "Bader_charge_e": -0.85, "Löwdin_charge_e": -0.91, "S–Zn": {"length_Å": 2.247, "range_Å": [2.21, 2.28], "ICOHP_eV": -2.65, "ICOBI": 0.44}}, {"atoms": "1 S, bonded to 2 Ga", "height_over_those_Å": 1.6, "Bader_charge_e": -0.86, "Löwdin_charge_e": -0.3, "S–Ga": {"length_Å": 2.222, "ICOHP_eV": -6.36, "ICOBI": 0.97}}], "lowest_and_highest_added_atom_over_the_starting_top_Å": [-1.06, 0.51], "mean_distance_to_the_nearest_like_added_atom_Å": {"S": 4.27}, "the_surface's_atoms": [{"atoms": "4 Ga, bonded to 1 S of the added atoms", "rise_Å": 0.01, "Bader_charge_e": [1.91, 1.73], "change_of_Löwdin_charge_e": -0.22, "back_bonds_an_atom": {"before": 4.0, "kept": 3.0, "lost_in_the_exchange": 1.0}, "kept_back_bonds": {"to": "O", "length_Å": [1.884, 1.88], "ICOHP_eV": [-5.49, -5.48], "ICOBI": [0.582, 0.585]}}, {"atoms": "1 In, bonded to 2 S of the added atoms", "rise_Å": 0.09, "Bader_charge_e": [1.84, 1.51], "change_of_Löwdin_charge_e": -0.41, "back_bonds_an_atom": {"before": 4.0, "kept": 2.0, "lost_in_the_exchange": 2.0}, "kept_back_bonds": {"to": "O", "length_Å": [2.184, 2.185], "ICOHP_eV": [-3.42, -3.43], "ICOBI": [0.43, 0.437]}}, {"atoms": "3 Zn, bonded to 1 S of the added atoms", "rise_Å": 0.05, "Bader_charge_e": [1.3, 1.17], "change_of_Löwdin_charge_e": -0.07, "back_bonds_an_atom": {"before": 3.3, "kept": 2.3, "lost_in_the_exchange": 1.0}, "kept_back_bonds": {"to": "O", "length_Å": [1.97, 1.968], "ICOHP_eV": [-1.8, -1.78], "ICOBI": [0.236, 0.228]}}], "broken_back_bonds_in_the_cell": 0}, "levels_eV": {"about": "The edges are the highest filled and lowest empty levels on the mesh, from the vacuum over the top face. The whole slab's are often states of its untreated back, so the upper half's take only levels with a third or more of their weight above about the starting slab's middle, and can jump by 1 eV or more as a level crosses that share. They are a thin slab's, which may be surface states, and aren't the bulk's ionisation energy or electron affinity.", "edges": {"r²SCAN+rVV10": {"before": {"whole_slab": [-7.22, -5.3], "upper_half": [-7.22, -5.3]}, "after": {"whole_slab": [-6.62, -5.37], "upper_half": [-6.62, -5.37]}}, "HSE06": {"before": {"whole_slab": [-8.01, -4.99], "upper_half": [-8.01, -4.99]}, "after": {"whole_slab": [-7.11, -5.08], "upper_half": [-7.11, -5.08]}}}, "rise_of_the_vacuum_level_over_the_held_atoms'_potential": {"r²SCAN+rVV10": 0.14, "RPBE": 0.17, "rev-vdW-DF2": 0.05, "HSE06": 0.15}}, "other_structures": {"others_that_r²SCAN+rVV10_relaxed_to_within_0.01_to_0.2_eV_a_cell": 2, "some_with_other_sites_or_bonds (which needn't be the next lowest)": [{"r²SCAN+rVV10_energy_above_this_one_eV_a_cell": 0.08, "added_atoms": "1 S bonded to 1 Ga and 1 In; 1 S bonded to 1 Ga and 2 In, with at least one of those over 0.6 Å above it; 1 S bonded to 2 Ga; 1 S bonded to 3 Zn. Broken bonds of the surface's own: 0."}]}, "structure": {"about": "Relaxed in r²SCAN+rVV10, in Cartesian Å, and without its 64 deepest atoms.", "cell": [[10.829, 0.0, 0.0], [0.318, 10.751, 0.0], [0.0, 0.0, 31.0]], "added": ["S 0.23 3.71 13.87", "S 7.04 7.79 13.43", "S 4.17 3.45 12.96", "S 2.81 8.75 12.30"], "others": ["O 10.37 6.85 12.44", "In 1.93 3.01 12.33", "Ga 10.72 5.06 12.18", "Ga 8.51 6.75 12.12", "Zn 0.71 8.16 11.95", "O 8.86 4.95 11.71", "Ga 6.92 8.94 11.53", "Zn 8.99 0.11 11.40", "O 9.42 1.92 11.34", "O 7.45 10.66 11.20", "Zn 1.97 10.45 11.08", "Ga 8.30 3.36 10.99", "O 1.43 1.54 10.96", "O 1.21 4.65 10.87", "Ga 4.73 3.32 10.86", "O 10.69 9.60 10.86", "O 6.57 2.90 10.85", "O 8.27 7.87 10.65", "Zn 3.91 8.44 10.32", "O 5.79 8.49 10.12", "O 4.34 1.71 9.92", "In 6.37 1.18 9.65", "In 10.69 2.06 9.61", "O 4.25 4.56 9.59", "O 2.84 10.26 9.31"]}, "second_search": {"method": "A random sample of series was searched again, twice as hard and from another seed, with the same DFT. The rest of this record is the first search's.", "lowest_structure_in_r²SCAN+rVV10": "The added atoms lie on the surface, and break none of its back bonds.", "mean_energy_of O(surface) + H₂S(g) → S(surface) + H₂O(g), eV": {"r²SCAN+rVV10": -1.21, "RPBE": -1.11, "rev-vdW-DF2": -1.16}, "rise_of_the_vacuum_level_eV": {"r²SCAN+rVV10": 0.14, "RPBE": 0.17, "rev-vdW-DF2": 0.05}}, "run_times": ["r²SCAN+rVV10 relaxation of the starting surface in our DFT code, with other functionals' single points (93 atoms): 1,005 s on 16 vCPUs (Intel Xeon).", "r²SCAN+rVV10 relaxations of a gas in our DFT code, with other functionals' single points, 4 runs (2 to 3 atoms): 143 to 800 s each on 8 vCPUs (AMD EPYC).", "relaxations with the treatment undone, on the learned potential PET-MAD-S (1.6): 160 s on 16 vCPUs (Intel Xeon).", "HSE06 single points in our DFT code, from r²SCAN+rVV10's states (93 atoms): 36 s on one H200.", "basin hopping on the learned potentials PET-MAD-XS and PET-MAD-S (1.6), 4 runs (93 atoms): 780 to 2,463 s each on 16 vCPUs (AMD EPYC, Intel Xeon).", "r²SCAN+rVV10 relaxations of a coverage's candidates in our DFT code, with other functionals' single points, 2 runs (93 atoms): 3,083 to 3,093 s each on 16 vCPUs (Intel Xeon 6975P-C).", "HSE06 single points in our DFT code, from r²SCAN+rVV10's states (93 atoms): 1,389 s on 32 vCPUs (Intel Xeon)."]}